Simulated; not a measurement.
{"formula": "GdVO4", "space_group": "I4_1/amd", "property": "the elastic constants, and the bulk, shear and Young's moduli", "method": {"name": "small strains, starting from the crystal as relaxed in PBE+D3", "program": "our DFT code", "run_in": "PBE+D3", "as_run": ["Our DFT code strained the relaxed crystal, in PBE+D3."], "in_general": "The cell is strained slightly along each independent direction, its atoms are relaxed, and the elastic constants are read from the stresses, in the ground state's own method and magnetic order. The moduli are Hill's means for a dense polycrystal at 0 K. They say how a perfect crystal gives at first, and nothing of when it yields or breaks. Our DFT code, VASP or ABINIT gives the forces and stresses, and our own scripts fit the constants to them. Outside our DFT code they also relax the atoms, and they correct VASP's stress for its cutoff."}, "notes": ["Our DFT code strained the relaxed crystal, in PBE+D3."], "caution": "Some of these results are doubtful; see the notes after them.", "values": {"bulk_modulus_in_GPa": 128, "shear_modulus_in_GPa": 45, "Young's_modulus_in_GPa": 122}, "structure": {"origin_choice": 2, "cell": {"a": 7.217, "c": 6.348}, "sites": [["Gd", "4a", 0, 0.75, 0.125], ["V", "4b", 0, 0.25, 0.375], ["O", "16h", 0, 0.0667, 0.203]], "relaxed_in": "PBE+D3", "starting_structure": "a measured one from the Crystallography Open Database"}, "notes_on_the_results": {"notes": ["Elastic constants in GPa (atoms relaxed under strains of about 1%, x along a and y in the plane of a and b): C₁₁ = 231, C₁₂ = 44.4, C₁₃ = 81.4, C₃₃ = 291, C₄₄ = 42.4, C₆₆ = 13.4.", "A polycrystal, by Hill's mean: bulk modulus 128 GPa, shear modulus 45.3 GPa, Young's modulus 122 GPa, Poisson's ratio 0.34. The crystal is so anisotropic that the mean is only a rough guide, since Reuss's and Voigt's bounds put the shear modulus between 34.6 and 56.0 GPa."]}, "run_times": {"this_calculation": ["Our DFT code, PBE+D3 relaxation in a fixed cell for the elastic constants, 4 runs (12 atoms, 5×5×5 k-mesh, spin-polarised): from 10 s (4 steps) to 49 s (5 steps) on 16 vCPUs (AMD EPYC), summing to 92 s.", "Our DFT code, PBE+D3 relaxation in a fixed cell for the elastic constants (12 atoms, 5×5×5 k-mesh, spin-polarised, 2 steps): 15 s on 4 vCPUs (AMD EPYC).", "Together these used 26 vCPU-minutes."]}}